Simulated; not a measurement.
{"formula": "KAlTe2", "space_group": "I4/mcm", "property": "Seebeck coefficient against doping and temperature", "of": {"carriers": "electrons"}, "method": {"name": "Boltzmann equation at a constant relaxation time, on r²SCAN's bands with spin–orbit coupling and without rVV10", "program": "The DFT code and BoltzTraP2 26.3.1", "known_error": "In our only tests with gaps over 1 eV in r²SCAN, on three oxides and TiCoSb, whose gaps reach 2.2 eV, it fell short of all 14 measured coefficients, typically by a third."}, "notes": ["BoltzTraP2 interpolated the bands from 139 k-points that symmetry leaves distinct, and misses further points near the edges by about 1 meV.", "Each mass is that of one parabolic band with as many electrons and the same conductivity or Seebeck coefficient.", "The values without an axis are for grains of all orientations side by side.", "While one sign of carrier conducts, the coefficient depends on how the relaxation time changes with energy, and not on its length. The second set of values has scattering in proportion to the density of states, which in doped crystals missed measurements by more, nearly always falling short, and sometimes had the wrong sign.", "Doping only moves the Fermi level in the static crystal's bands, which is crude at 10²¹ per cm³. Phonon drag and polarons are left out, and whether the crystal can be so doped or so heated isn't calculated.", "The remaining notes are on the crystal's structure and ground state.", "The gap in r²SCAN+rVV10 is typically 20 to 30% too narrow, by our tests.", "With spin–orbit coupling a gap in r²SCAN+rVV10 is usually too narrow, so it needn't be nearer the real one than the gap without."], "caution": "Some of these results are doubtful; see the notes after them.", "structure": {"cell": {"a": 8.559, "c": 6.927}, "sites": [["K", "4a", 0, 0, 0.25], ["Al", "4b", 0, 0.5, 0.25], ["Te", "8h", 0.1654, 0.6654, 0]], "relaxed_in": "r²SCAN+rVV10", "starting_structure": "a calculated one from the Materials Project"}, "values": {"net_doping_per_cm3": [1e+18, 1e+19, 1e+20, 1e+21], "seebeck_coefficient_microvolt_per_K": {"300 K": [-360, -175, -55, null], "600 K": [-459, -267, -119, -66], "900 K": [-536, -342, -180, -89]}, "seebeck_coefficient_with_scattering_by_density_of_states_microvolt_per_K": {"300 K": [-309, -132, -21, null], "600 K": [-398, -207, -47, 27], "900 K": [-451, -256, -80, 17]}, "seebeck_coefficient_by_axis_microvolt_per_K": {"a": {"300 K": [-360, -175, -51, null], "600 K": [-455, -262, -111, -65], "900 K": [-527, -333, -170, -84]}, "c": {"300 K": [-359, -175, -61, null], "600 K": [-465, -274, -130, -68], "900 K": [-548, -354, -192, -95]}}, "conductivity_over_relaxation_time_1e18_per_ohm_m_s": {"300 K": [0.078, 0.76, 7.1, null], "600 K": [0.074, 0.73, 6.8, 46], "900 K": [0.068, 0.68, 6.3, 41]}, "conductivity_over_relaxation_time_by_axis_1e18_per_ohm_m_s": {"a": {"300 K": [0.072, 0.71, 6.3, null], "600 K": [0.068, 0.67, 6.0, 36], "900 K": [0.061, 0.6, 5.4, 32]}, "c": {"300 K": [0.089, 0.87, 8.6, null], "600 K": [0.086, 0.86, 8.5, 65], "900 K": [0.083, 0.83, 8.1, 59]}}, "fermi_level_above_the_conduction_band_bottom_eV": {"300 K": [-0.04, 0.03, 0.2, null], "600 K": [-0.14, -0.01, 0.18, 0.49], "900 K": [-0.27, -0.09, 0.14, 0.46]}, "conductivity_mass_in_electron_masses": {"300 K": [0.36, 0.37, 0.4, null], "600 K": [0.38, 0.39, 0.41, 0.62], "900 K": [0.41, 0.42, 0.45, 0.68]}, "seebeck_mass_in_electron_masses": {"300 K": [0.35, 0.36, 0.4, null], "600 K": [0.38, 0.39, 0.48, 1.1], "900 K": [0.46, 0.47, 0.58, 1.0]}, "highest_power_factor_over_relaxation_time_1e10_W_per_m_K2_s": {"300 K": 7.8, "600 K": 21, "900 K": 34}, "doping_at_that_power_factor_per_cm3": {"300 K": 9e+20, "600 K": 8e+20, "900 K": 7e+20}, "seebeck_coefficient_at_that_power_factor_microvolt_per_K": {"300 K": -42, "600 K": -72, "900 K": -103}, "with_a_coefficient_of_at_least_100_microvolt_per_K": {"highest_power_factor_over_relaxation_time_1e10_W_per_m_K2_s": {"300 K": 2.5, "600 K": 13}, "doping_at_that_power_factor_per_cm3": {"300 K": 2e+19, "600 K": 2e+20}, "seebeck_coefficient_at_that_power_factor_microvolt_per_K": {"300 K": -122, "600 K": -101}}, "gap_of_these_bands_eV": 1.96}, "ground_state": {"method": "r²SCAN+rVV10", "program": "dft", "energy_above_hull_meV_per_atom": 0, "magnetic_order": "none"}, "notes_on_the_results": {"notes": ["The bands have a gap of 1.96 eV, against a gap of 2.12 eV without spin–orbit coupling.", "Within 0.3 eV of their bottom, the conduction bands have minima at the zone-boundary point k = (1, 0, 0) (one valley) and at a point near k = (0.01, 0, 0.57) (2 valleys, 0.27 eV higher). Here k is in the reciprocal axes of the conventional cell. Valleys with a barrier of under 15 meV between them count as one.", "A null Seebeck coefficient at one doping is where the Fermi level would lie over 0.5 eV beyond the gap, which wasn't calculated.", "The highest power factor is sought among the dopings of 10¹⁷ to 10²¹ per cm³ that give the coefficient the carriers' own sign, and leave the Fermi level within 0.5 eV of the gap. At 300 K it is still rising at one of those limits. At 300 and 600 K its coefficient is under 100 μV/K in size, so the carriers' own conduction of heat would leave a poor thermoelectric."]}, "run_times": {"this_property": ["r²SCAN single point, 2 runs (8 atoms): 5 s (32 k-points) and 9 s (192 k-points) on 4 vCPUs (AMD EPYC).", "r²SCAN single point with band energies, 2 runs (8 atoms, 32 k-points): 7 s (bands at 12 k-points) and 9 s (bands at 36 k-points) on 4 vCPUs (AMD EPYC).", "r²SCAN+SOC single point with band energies, 3 runs (8 atoms, 32 k-points): from 8 s (bands at 27 k-points) to 13 s (bands at 95 k-points) on 16 vCPUs (AMD EPYC), summing to 33 s.", "BoltzTraP2, band interpolation and Boltzmann transport (8 atoms, 7 bands, 139 irreducible k-points): 3 s on 4 vCPUs (AMD EPYC).", "BoltzTraP2, band interpolation and search for valleys (8 atoms, 7 bands, 139 irreducible k-points): 2 s on 4 vCPUs (AMD EPYC).", "Together these used 11 vCPU-minutes."]}}